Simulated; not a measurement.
{"material": "amorphous Si₆₆Na₃₄ oxide", "nominal_atomic_percent": {"Na": 13.65, "O": 59.84, "Si": 26.51}, "how_its_cells_were_made": "The learned potential PET-MAD-S 1.6 cooled 6 melts of about 102 atoms (starting temperature 3700 to 4400 K) at 80 to 96 K/ps, with its pressure corrected to DFT's, to 45% of their starting temperature, and then to 300 K in a few ps. VASP, in r²SCAN+rVV10 without spin, then relaxed each glass's atoms and volume at 0 K. Springs kept the hot anions from pairing. So fast a quench leaves more disorder than a real glass has, and the composition may really crystallise or unmix.", "cell": "Number 5 of 6. One cell's values scatter about the glass's.", "atoms_in_the_cell": {"Na": 14, "O": 61, "Si": 27}, "structure": {"method": "A learned potential's quench, last relaxed in r²SCAN+rVV10 by our DFT code.", "cubic_cell_side_angstrom": 11.338, "positions_angstrom": {"Na": [[4.26, 9.22, 1.94], [6.63, 0.16, 10.33], [7.9, 7.39, 9.03], [9.48, 4.13, 9.03], [3.89, 3.79, 5.65], [2.07, 1.45, 7.44], [4.86, 0.07, 4.62], [7.27, 2.76, 2.42], [4.17, 5.04, 2.04], [9.04, 10.94, 7.55], [9.82, 1.03, 0.9], [1.11, 6.99, 2.47], [1.47, 4.3, 8.31], [0.64, 2.2, 9.99]], "O": [[3.17, 7.54, 5.5], [5.57, 10.89, 6.97], [9.85, 1.68, 3.2], [3.52, 7.92, 10.61], [4.14, 1.65, 6.32], [10.25, 4.26, 2.72], [9.58, 1.18, 5.93], [3.45, 9.88, 3.92], [1.32, 9.79, 5.65], [5.48, 8.21, 4.31], [10.38, 3.09, 0.22], [3.42, 7.15, 2.78], [10.42, 8.41, 5.18], [8.44, 9.12, 0.24], [9.72, 10.77, 4.27], [0.01, 5.36, 9.53], [4.97, 2.98, 2.39], [8.29, 4.48, 1.08], [10.89, 9.31, 0.89], [10.94, 9.52, 7.56], [7.49, 0.21, 3.62], [1.16, 7.12, 11.33], [7.89, 9.12, 5.12], [4.69, 1.82, 11.29], [11.11, 2.7, 7.71], [6.25, 8.29, 6.89], [6.4, 4.12, 5.55], [4.76, 5.75, 4.5], [5.27, 0.34, 2.12], [3.19, 7.15, 8.1], [0.9, 0.25, 8.83], [0.97, 9.41, 3.07], [2.12, 9.51, 0.71], [1.65, 0.45, 4.01], [7.45, 7.08, 1.49], [7.65, 0.64, 1.0], [0.93, 2.66, 2.86], [2.93, 1.36, 1.8], [0.94, 7.39, 6.75], [10.13, 7.63, 10.26], [5.09, 1.35, 8.87], [7.39, 9.92, 8.68], [6.75, 5.07, 3.0], [5.41, 6.55, 9.47], [7.26, 6.54, 5.16], [10.54, 5.79, 0.74], [1.27, 9.04, 9.57], [6.75, 1.89, 6.96], [9.07, 8.59, 2.85], [2.43, 5.15, 6.53], [7.9, 2.33, 4.57], [6.71, 9.6, 2.02], [5.9, 5.3, 0.43], [5.2, 3.88, 9.69], [10.91, 3.26, 5.08], [4.87, 9.11, 8.84], [2.82, 2.71, 9.44], [0.64, 0.27, 1.59], [8.79, 3.53, 6.73], [10.23, 10.26, 9.89], [7.6, 5.22, 9.66]], "Si": [[9.92, 9.07, 10.94], [10.19, 2.65, 6.44], [0.82, 9.99, 1.57], [6.09, 5.17, 10.09], [6.86, 11.25, 2.15], [4.33, 2.5, 9.82], [1.95, 10.17, 4.21], [9.31, 9.23, 4.34], [0.27, 10.19, 8.93], [4.09, 7.28, 4.21], [7.46, 2.96, 5.98], [2.01, 8.41, 10.83], [7.94, 8.59, 1.69], [2.45, 6.71, 6.7], [6.7, 8.06, 5.36], [4.26, 7.64, 9.18], [6.33, 5.37, 4.54], [4.5, 1.72, 1.57], [10.8, 2.98, 3.51], [5.3, 1.17, 7.26], [7.13, 5.52, 1.47], [0.25, 8.75, 6.28], [9.93, 4.32, 1.09], [8.9, 0.91, 4.34], [6.07, 9.61, 7.86], [11.16, 6.38, 10.68], [1.57, 1.22, 2.59]]}}, "density": {"method": "The volume that VASP's r²SCAN+rVV10 gave after the learned potential's quench.", "known_error": "It was 4% from the measured density (root mean square) in 45 oxide glasses and dense films.", "g_per_cm3": 2.34}, "thermal_conductivity": {"method": "Calculated by the harmonic theory of Allen and Feldman, in r²SCAN+rVV10 without spin, by our plane-wave PAW DFT code. That relaxed the cell's atoms again at its volume, to 0.003 eV/Å, and found its force constants by perturbation theory, at 500 eV and Γ. They were interpolated to 4×4×4 wavevectors, with the long-ranged forces of the Born charges. A mode's diffusivity sums its couplings to the others by the heat flux, and we gave that sum's delta function a Gaussian's standard deviation of 1.3 meV, which is four spacings of the lower half of the modes. The modes have Bose–Einstein statistics, and the structure is frozen at every temperature. Anharmonicity, the long free paths of sound waves, any electrons' heat and a film's interfaces are left out.", "known_error": "It usually reads low, and it failed its check on films. For about 55 bulk oxide glasses at room temperature, it gave a median 0.8 of the measured value, and 0.65 to 1.1 for eight in ten. About a quarter of those were measured as diffusivities, which we multiplied by our own heat capacities. For 19 oxide and nitride films the median was 0.8 too, but that range was 0.5 to 1.6, and it predicted the changes between one laboratory's films no better than assuming none. In–Zn and In–Ga–Zn oxides read 0.45 to 0.75, and no oxide of Hf or Zr could be checked. Other temperatures are nearly unchecked, and the cold values can be much lower still, as Si₃N₄'s was at 100 K.", "at_300_k_w_per_m_k": 0.854, "along_x_y_and_z_at_300_k_w_per_m_k": [0.795, 0.916, 0.852], "by_temperature_w_per_m_k": {"100 K": 0.457, "150 K": 0.615, "200 K": 0.722, "250 K": 0.798, "300 K": 0.854, "400 K": 0.931, "500 K": 0.98, "600 K": 1.01}}, "dielectric_response": {"method": "Perturbation theory in r²SCAN+rVV10 by our DFT code, on a shifted 2×2×2 mesh, with the ions' part from the harmonic modes at Γ. One soft mode can dominate that part in a cell.", "known_error": "These weren't themselves checked against measurements. In 356 oxide cells both constants were a median 2% above those of a method in VASP, whose static constant erred by about 25% against measured oxides. That one was 1.6 to 1.8 times too high for five of nine films with much La or Zr, and only 0.4 to 0.6 of the four highest measured constants, those of Nb₂O₅, SrTa₂O₆, LaLuO₃ and a bismuth borate.", "electronic_dielectric_constant": 2.21, "static_dielectric_constant": 5.46, "mean_born_charges_e": {"Na": 1.08, "O": -1.61, "Si": 3.07}}, "run_times": ["r²SCAN+rVV10 relaxation, perturbation theory with a field and Allen–Feldman sums in our DFT code (102 atoms): 479 s on 16 vCPUs (AMD EPYC)."]}